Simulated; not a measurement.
{"formula": "Pb2Te3", "space_group": "C2/c", "property": "electric field gradients and quadrupole couplings", "method": {"name": "r²SCAN+rVV10", "program": "dft", "known_error": "In our tests on 74 crystals, 83 quadrupole couplings of various elements lay typically 10% from the measured ones, and within 25% four times in five, though small ones can be far off."}, "notes": ["The gradients are for atoms at rest. Vzz is the tensor's principal value of largest size. A site's number counts its element's sites in the structure's order.", "Spin–orbit coupling is left out, which can move the gradients at and beside Pb and Te. In our tests it moved some heavy elements' by next to nothing, and Bi's in Bi₂Se₃ by over half.", "We haven't compared a gradient at Pb with measurement, so the known error doesn't cover it.", "The remaining notes are on the crystal's structure and ground state.", "The ground state's two gaps alone don't show whether spin–orbit coupling has inverted the bands.", "Without spin–orbit coupling, the gap in r²SCAN+rVV10 of a compound of Pb, Bi or Po can be far wider than the real one, as it is in PbTe and Bi₂Te₃.", "With spin–orbit coupling a gap in r²SCAN+rVV10 is usually too narrow, unless the bands are inverted, so it needn't be nearer the real one than the gap without."], "values": {"sites": {"Pb": {"Vzz_1e21_V_per_m2": 11.3, "asymmetry": 0.58, "Vzz_axis": "at 85° to its shortest bond (to Te)"}, "Te1": {"Vzz_1e21_V_per_m2": -18.1, "asymmetry": 0.25}, "Te2": {"Vzz_1e21_V_per_m2": 60.1, "asymmetry": 0.1}}}, "structure": {"cell": {"a": 10.851, "b": 6.929, "c": 9.531, "beta": 108.24}, "sites": [["Pb", "8f", 0.1175, 0.1962, 0.1204], ["Te", "4e", 0, 0.8515, 0.25], ["Te", "8f", 0.166, 0.4003, 0.4332]], "relaxed_in": "r²SCAN+rVV10", "starting_structure": "a calculated one from the Alexandria database"}, "ground_state": {"method": "r²SCAN+rVV10", "program": "dft", "energy_above_hull_meV_per_atom": 78, "magnetic_order": "none"}, "notes_on_the_results": {"notes": ["By Löwdin's projections, Pb's p orbital along the axis of Vzz holds 0.57 electrons, and the two across it 0.62 each on average. These counts move charge from anions to cations, so they compare only between sites with like neighbours, and to about 0.03 electron. In our tests an imbalance of under 0.2 electron followed the gradient poorly."]}, "run_times": {"this_property": ["r²SCAN+rVV10 single point with electric field gradients (10 atoms, 120 k-points): 14 s on 16 vCPUs (Intel Xeon).", "r²SCAN+rVV10 single point (10 atoms, 120 k-points): 13 s on 16 vCPUs (AMD EPYC).", "Together these used 7.2 vCPU-minutes."]}}